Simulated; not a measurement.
{"formula": "Si3N4", "space_group": "P6_3/m", "property": "a dopant's or impurity's charge states, levels and formation energy", "of": {"defect": "Ti on Si's site"}, "series": ["Guests on Si's site in Si3N4 (P6_3/m)", "Ti on Si's site in different crystals"], "results": {"r²SCAN": {"method": {"name": "r²SCAN supercell at one k-point, searched from several starting structures in PBEsol, with more supplied afterwards, corrected for its size, and set against HSE06's band edges, with the energies of the states that are stable or nearly so from a larger supercell of 168 atoms", "program": "VASP 6.6.1 for the supercells and the alignment of the band edges, and our DFT code for the host's permittivities, gap in HSE06 and competing phases, with our own scripts for the search, the relaxations and the size correction", "known_error": "As it's run here, against 45 measured levels of 3d metals on a site (19 in Si or Ge), this method was 0.21 eV off on average, or 17% of the gap (101% at worst), and mostly too high, where guessing mid-gap is 24% off. Any that it didn't find in the gap (8) count as at its edge. That missed our pass mark, since it often mistook the change from one guest to another. As it's run here, 30 levels of 3d metals were 0.19 eV from measured ones on average, or 22% of their mean depth, and mostly too high. Any that it didn't find in the gap (1) count as at its edge. The tests of the method as it's run here weren't blind: the calculation, and our rules for which values count, were refined after results on those cases had been seen, though nothing was fitted to them. With earlier builds and no larger supercell, a blind test passed our mark on 28 levels of Ti to Cu, nearly all in tetrahedral semiconductors, whose depths were 0.18 eV from measured ones on average (21% of the mean depth), though both in gaps of over 3.5 eV were 0.8 eV too high. Formation energies were checked only for 8 interstitial 3d metals in Si, and were 0.43 eV (16%) from measured ones on average, and mostly too low.", "formation_energies": "They are VASP's, all lowered by 0.12 eV, which is our DFT code's difference from it on single points at a charge of 0, each with its own elements. That is because VASP's PAW files here are lighter."}, "values": {"host_band_gap_in_HSE06_eV": 5.77, "stable_charges": [0, -1, -2, -4], "transition_levels": [{"charges": "0/-1", "above_valence_band_eV": 3.9, "below_conduction_band_eV": 1.86}, {"charges": "-1/-2", "above_valence_band_eV": 5.44, "below_conduction_band_eV": 0.33}, {"charges": "-2/-4", "above_valence_band_eV": 5.72, "below_conduction_band_eV": 0.04}], "formation_energy_with_fermi_level_at_valence_band_top_eV": {"0": 1.38, "-1": 5.28, "-2": 10.72, "-3": 16.74, "-4": 22.17}, "formation_energy_with_fermi_level_in_mid_gap_eV": 1.38, "growth_for_these_energies": {"favours_the_defect": "most", "chemical_potentials_from_elements_at_0_K_eV": {"Ti": -2.87, "Si": -1.6}, "in_equilibrium_with": ["N₂ gas at 1000 K and 1 bar", "solid TiN from the Materials Project"]}, "unpaired_electrons": {"0": 0, "-1": 1, "-2": null, "-4": 0}, "capture_of_a_carrier": {"charge_before": -1, "captures": "hole", "zero_phonon_line_eV": 3.9, "relaxation_energy_eV": 0.76, "mean_phonon_energy_meV": 103, "huang_rhys_factor": 7.4, "classical_barrier_to_nonradiative_capture_eV": 3.28, "emission_peak_if_radiative_eV": 3.15, "emission_width_at_300_K_eV": 0.67}}, "bader_charges": {"method": "Bader's partition of r²SCAN's density in our DFT code, on VASP's structures and spins, in units of e. They are usually much smaller than formal charges.", "by_the_cell's_charge": {"0": {"guest": 2.09, "atom_that_it_replaces": 3.22, "nearest_neighbours": [{"element": "N", "count": 4, "mean_charge": -2.14, "in_the_perfect_crystal": -2.41}]}, "−1": {"guest": 1.83, "atom_that_it_replaces": 3.22, "nearest_neighbours": [{"element": "N", "count": 4, "mean_charge": -2.25, "in_the_perfect_crystal": -2.41}]}, "−2": {"guest": 1.7, "atom_that_it_replaces": 3.22, "nearest_neighbours": [{"element": "N", "count": 4, "mean_charge": -2.27, "in_the_perfect_crystal": -2.41}]}, "−4": {"guest": 1.8, "atom_that_it_replaces": 3.22, "nearest_neighbours": [{"element": "N", "count": 3, "mean_charge": -2.12, "in_the_perfect_crystal": -2.41}]}}}, "second_code": {"method": "Our DFT code repeated the stable states in r²SCAN as single points on VASP's structures and spins, with its own PAW files and its own energies of the elements. It then searched each for a lower electronic state, with the spin free and the atoms held. The structures, the band edges, any change in a larger supercell and any hydrogen-like estimate are taken from the first calculation, so those aren't checked. For a localised carrier only the closed shell at its structure was repeated, since its energy is taken from that.", "levels_above_valence_band": {"(0/−1)": {"VASP_eV": 3.9, "dft_eV": 3.89, "difference_as_percent_of_the_gap": -0.3}, "(−1/−2)": {"VASP_eV": 5.44, "dft_eV": 5.44, "difference_as_percent_of_the_gap": 0.1}, "(−2/−4)": {"VASP_eV": 5.72, "dft_eV": 5.71, "difference_as_percent_of_the_gap": -0.2}}, "formation_energy_from_the_elements_in_mid_gap": {"VASP_eV": 0.23, "dft_eV": 0.11, "difference_as_percent": -53.2}, "search_by_charge": {"0": "It found no state more than 0.05 eV lower.", "−1": "It found no state more than 0.05 eV lower.", "−2": "It found no state more than 0.05 eV lower.", "−4": "It found no state more than 0.05 eV lower."}}, "g0w0": {"method": "Our DFT code ran G₀W₀ from r²SCAN, without spin–orbit coupling, on the host's own cell, with a k-mesh of 5×2×2, and on the defect's closed shells, with the supercell's 84 sites and one k-point. A closed shell's quasiparticle gives the level with the atoms held, and our own code corrects that for the cell's size, taking its charge as a point. VASP's energy of the relaxation that follows is added where an electron leaves, and subtracted where one arrives. A level that takes several electrons at once is the mean of its steps. These levels weren't converged in the cell's size or checked against measurements, and a d or f level can depend strongly on the functional from which G₀W₀ starts.", "host's_gap_eV": 6.63, "levels": {"(0/−1)": {"r²SCAN's_level_as_percent_of_HSE06's_gap": 68, "G₀W₀'s_level_above_its_valence_band_eV": 4.09, "as_percent_of_its_gap": 62, "steps": [{"from_charge": 0, "to_charge": -1, "G₀W₀'s_level_with_the_atoms_held_eV": 4.76, "r²SCAN's_relaxation_energy_eV": 0.66, "change_in_a_larger_supercell_eV": -0.01}]}, "(−1/−2)": {"r²SCAN's_level_as_percent_of_HSE06's_gap": 94, "G₀W₀'s_level_above_its_valence_band_eV": 5.75, "as_percent_of_its_gap": 87, "steps": [{"from_charge": -2, "to_charge": -1, "G₀W₀'s_level_with_the_atoms_held_eV": 4.15, "r²SCAN's_relaxation_energy_eV": 1.58, "change_in_a_larger_supercell_eV": 0.02}]}, "(−2/−4)": {"r²SCAN's_level_as_percent_of_HSE06's_gap": 99, "G₀W₀'s_level_above_its_valence_band_eV": 6.1, "as_percent_of_its_gap": 92, "steps": [{"from_charge": -2, "to_charge": -3, "G₀W₀'s_level_with_the_atoms_held_eV": 7.05, "r²SCAN's_relaxation_energy_eV": 0.67, "change_in_a_larger_supercell_eV": 0.01}, {"from_charge": -4, "to_charge": -3, "G₀W₀'s_level_with_the_atoms_held_eV": 3.96, "r²SCAN's_relaxation_energy_eV": 1.37, "change_in_a_larger_supercell_eV": 0.47}]}}}}, "HSE06": {"method": {"name": "HSE06 supercell at one k-point, with the atoms relaxed from where r²SCAN left them after a search in PBEsol, and from the structures that were supplied afterwards, and corrected for its size, with r²SCAN's changes of energy in a larger supercell of 168 atoms", "program": "Our DFT code, after the semilocal runs in VASP 6.6.1, with our own scripts for the search, the relaxations and the size correction", "known_error": "As it's run here, against 45 measured levels of 3d metals on a site (19 in Si or Ge), this method was 0.18 eV off on average, or 16% of the gap (101% at worst), where guessing mid-gap is 24% off. Any that it didn't find in the gap (7) count as at its edge. That missed our pass mark, since it often mistook the change from one guest to another. As it's run here, 30 levels of 3d metals were 0.18 eV from measured ones on average, or 21% of their mean depth. Any that it didn't find in the gap (5) count as at its edge. The tests of the method as it's run here weren't blind: the calculation, and our rules for which values count, were refined after results on those cases had been seen, though nothing was fitted to them."}, "values": {"host_band_gap_eV": 5.77, "stable_charges": [0, -1, -2], "further_charges_may_be_stable": true, "transition_levels": [{"charges": "0/-1", "above_valence_band_eV": 3.58, "below_conduction_band_eV": 2.18}, {"charges": "-1/-2", "above_valence_band_eV": 5.41, "below_conduction_band_eV": 0.36}], "capture_of_a_carrier": {"charge_before": -1, "captures": "hole", "zero_phonon_line_eV": 3.58, "relaxation_energy_eV": 0.76, "mean_phonon_energy_meV": 108, "huang_rhys_factor": 7.0, "classical_barrier_to_nonradiative_capture_eV": 2.63, "emission_peak_if_radiative_eV": 2.83, "emission_width_at_300_K_eV": 0.68}}}, "DD-RSH-CAM": {"method": {"name": "DD-RSH-CAM supercell at one k-point, with the atoms relaxed from where r²SCAN left them after a search in PBEsol, and from the structures that were supplied afterwards, and corrected for its size, with r²SCAN's changes of energy in a larger supercell of 168 atoms", "program": "Our DFT code, after the semilocal runs in VASP 6.6.1, with our own scripts for the search, the relaxations and the size correction", "known_error": "As it's run here, against 42 measured levels of 3d metals on a site (19 in Si or Ge), this method was 0.23 eV off on average, or 19% of the gap (89% at worst), where guessing mid-gap is 24% off. Any that it didn't find in the gap (7) count as at its edge. That missed our pass mark, since it often mistook the change from one guest to another. It gave no value for 3 more. As it's run here, 27 levels of 3d metals were 0.44 eV from measured ones on average, or 51% of their mean depth. We count that as a miss. Any that it didn't find in the gap (7) count as at its edge. It gave no value for 3 more, which may be the harder ones. The tests of the method as it's run here weren't blind: the calculation, and our rules for which values count, were refined after results on those cases had been seen, though nothing was fitted to them."}, "values": {"host_band_gap_eV": 6.87, "stable_charges": null, "transition_levels": [{"charges": "+1/0", "above_valence_band_eV": null, "below_conduction_band_eV": null}, {"charges": "0/-1", "above_valence_band_eV": 3.98, "below_conduction_band_eV": 2.9}, {"charges": "-1/-2", "above_valence_band_eV": 6.11, "below_conduction_band_eV": 0.76}, {"charges": "-2/-4", "above_valence_band_eV": 6.71, "below_conduction_band_eV": 0.16}], "capture_of_a_carrier": {"charge_before": -1, "captures": "hole", "zero_phonon_line_eV": 3.98, "relaxation_energy_eV": 0.84, "mean_phonon_energy_meV": 110, "huang_rhys_factor": 7.6, "classical_barrier_to_nonradiative_capture_eV": 2.92, "emission_peak_if_radiative_eV": 3.14, "emission_width_at_300_K_eV": 0.73}}}}, "agreement": "The functionals r²SCAN and HSE06 agree that this defect can turn negative (an acceptor level), but not on its charges: in r²SCAN it is stable at a charge of 0, −1, −2 and −4; in HSE06 at 0, −1 and −2. A level counts here however deep it is, and needn't dope the crystal. Further charges may be stable in HSE06. The defect has no settled list of charges in DD-RSH-CAM. Of the levels that can be compared, (0/−1) differs most: r²SCAN, HSE06 and DD-RSH-CAM put it 68%, 62% and 58% of the way up their gaps, and differ by 10% of the gap. Levels that aren't settled in DD-RSH-CAM are left out of this comparison, and may differ more. These results aren't independent: they share the structures that were supplied, the hybrids otherwise start from r²SCAN's structures and spins, or from each other's, and try no other charge, and r²SCAN takes HSE06's band edges. At a charge of −2 their spins differ, with a net moment of 0 μB in r²SCAN, 2 μB in HSE06 and 2 μB in DD-RSH-CAM.", "formation_energy_from_the_elements_in_mid_gap": {"about": "The guest comes from its element at 0 K, and any atom that it replaces returns to its own, so no compound limits their chemical potentials. The Fermi level is in the middle of HSE06's gap, and each method has its own lowest charge there. The elements have r²SCAN's structures and magnetic orders in each method, but for weak moments and moves worth under 0.05 eV, and any change that r²SCAN found in a larger supercell is added in each. Unless it's noted otherwise, the r²SCAN and rev-vdW-DF2 values are VASP's, shifted by our DFT code's difference from it on single points in r²SCAN. The HSE06 value comes from the same code and supercells as its levels, with no dispersion forces. The rev-vdW-DF2 value comes from single points in VASP on r²SCAN's structures and spins, at each charge within 0.5 eV of the lowest in r²SCAN. HSE06's and rev-vdW-DF2's formation energies haven't been checked against measurements. HSE06's value rests on elemental Ti, and a hybrid is poorly suited to a metal with partly filled d bands.", "r²SCAN": {"program": "VASP, shifted towards our DFT code", "charge": 0, "energy_eV": 0.11}, "HSE06": {"program": "our DFT code", "charge": 0, "energy_eV": 0.05, "by_charge_with_fermi_level_at_valence_band_top_eV": {"0": 0.05, "−1": 3.63, "−2": 9.04}}, "rev-vdW-DF2": {"program": "VASP, shifted towards our DFT code", "charge": 0, "energy_eV": 0.26}, "agreement": {"on_the_sign": "too near zero to tell", "spread_eV": 0.21, "spread_as_percent_of_the_mean_size": 150}}, "explaining_quantities": {"about": "These are for the first supercell, and the charges that came out stable, except those whose energy is only an estimate. Each functional relaxes from the last one's structure, and stops once it's predicted to gain under 8 meV more (16 in r²SCAN, after its first step), so distances may be a few hundredths of an Å off its own minimum, or still the last one's. One k-point can split bonds that should be equal, by as much as 6% for a soft centre in a narrow gap, and so a splitting of that size doesn't show a real distortion. A guest's move off its site may be false too. Orbitals are Kohn–Sham ones at the supercell's one k-point, which misses the band edges, and count from that functional's own valence-band top with no correction for the cell's charge, so they aren't transition levels. The nearest atoms needn't all be bonded.", "host_band_edges_on_r²SCAN's_structure_with_the_mean_potentials_aligned": {"r²SCAN": {"valence_band_top_eV": 0.0, "conduction_band_bottom_eV": 4.98}, "HSE06": {"valence_band_top_eV": -0.69, "conduction_band_bottom_eV": 5.08}}, "host_static_permittivity_in_r²SCAN_principal_values": [7.8, 7.8, 7.8], "r²SCAN": {"moments_and_shares": "within VASP's atomic spheres", "nearest_atoms_of_the_replaced_atom_Å": {"N": [1.73, 1.73, 1.74, 1.74]}, "by_charge": {"+1": {"is_settled": false, "nearest_atoms_Å": {"N": [1.87, 1.87, 1.88, 1.89]}, "guest_off_its_site_Å": 0.09, "largest_move_of_a_host_atom_Å": 0.18, "percent_of_the_trapped_carrier_on_the_guest": 0}, "0": {"nearest_atoms_Å": {"N": [1.88, 1.89, 1.89, 1.89]}, "guest_off_its_site_Å": 0.08, "largest_move_of_a_host_atom_Å": 0.19, "the_cell's_moment_μB": 0, "highest_filled_orbital": {"eV": -0.27, "percent_on_the_guest": 1}, "lowest_empty_orbital": {"eV": 2.98, "percent_on_the_guest": 86}}, "-1": {"nearest_atoms_Å": {"N": [1.93, 1.93, 1.94, 2.0]}, "guest_off_its_site_Å": 0.2, "largest_move_of_a_host_atom_Å": 0.28, "the_cell's_moment_μB": 1, "moment_on_the_guest_μB": 0.79, "highest_filled_orbital": {"eV": 3.05, "percent_on_the_guest": 86}, "lowest_empty_orbital": {"eV": 4.1, "percent_on_the_guest": 88}}, "-2": {"is_settled": false, "nearest_atoms_Å": {"N": [1.91, 1.92, 1.98, 2.06]}, "guest_off_its_site_Å": 0.34, "largest_move_of_a_host_atom_Å": 0.32, "the_cell's_moment_μB": 0, "highest_filled_orbital": {"eV": 3.0, "percent_on_the_guest": 59}, "lowest_empty_orbital": {"eV": 4.48, "percent_on_the_guest": 87}}, "-4": {"nearest_atoms_Å": {"N": [1.78, 2.05, 2.05, 2.29]}, "guest_off_its_site_Å": 0.66, "largest_move_of_a_host_atom_Å": 1.98, "the_cell's_moment_μB": 0, "highest_filled_orbital": {"eV": 1.92, "percent_on_the_guest": 36}, "lowest_empty_orbital": {"eV": 4.16, "percent_on_the_guest": 81}}}}, "HSE06": {"moments_and_shares": "Hirshfeld's and Voronoi's, in our DFT code", "nearest_atoms_of_the_replaced_atom_Å": {"N": [1.73, 1.73, 1.74, 1.74]}, "by_charge": {"0": {"nearest_atoms_Å": {"N": [1.87, 1.87, 1.87, 1.88]}, "guest_off_its_site_Å": 0.08, "largest_move_of_a_host_atom_Å": 0.17, "the_cell's_moment_μB": 0, "highest_filled_orbital": {"eV": -0.29, "percent_on_the_guest": 1}, "lowest_empty_orbital": {"eV": 4.22, "percent_on_the_guest": 67}}, "-1": {"nearest_atoms_Å": {"N": [1.93, 1.93, 1.93, 1.99]}, "guest_off_its_site_Å": 0.18, "largest_move_of_a_host_atom_Å": 0.26, "the_cell's_moment_μB": 1, "moment_on_the_guest_μB": 0.8, "highest_filled_orbital": {"eV": 2.66, "percent_on_the_guest": 71}, "lowest_empty_orbital": {"eV": 5.48, "percent_on_the_guest": 62}}, "-2": {"nearest_atoms_Å": {"N": [1.95, 2.0, 2.0, 2.12]}, "guest_off_its_site_Å": 0.35, "largest_move_of_a_host_atom_Å": 0.34, "the_cell's_moment_μB": 2, "moment_on_the_guest_μB": 1.4, "highest_filled_orbital": {"eV": 3.99, "percent_on_the_guest": 68}, "lowest_empty_orbital": {"eV": 6.1, "percent_on_the_guest": 5}}}}, "DD-RSH-CAM": {"moments_and_shares": "Hirshfeld's and Voronoi's, in our DFT code", "nearest_atoms_of_the_replaced_atom_Å": {"N": [1.73, 1.74, 1.74, 1.74]}, "by_charge": {"+1": {"is_settled": false, "nearest_atoms_Å": {"N": [1.86, 1.86, 1.86, 1.88]}, "guest_off_its_site_Å": 0.07, "largest_move_of_a_host_atom_Å": 0.17, "the_cell's_moment_μB": 1, "moment_on_the_guest_μB": 0.0, "highest_filled_orbital": {"eV": -0.22, "percent_on_the_guest": 0}, "lowest_empty_orbital": {"eV": 2.31, "percent_on_the_guest": 0}}, "0": {"is_settled": false, "nearest_atoms_Å": {"N": [1.87, 1.87, 1.87, 1.87]}, "guest_off_its_site_Å": 0.07, "largest_move_of_a_host_atom_Å": 0.17, "the_cell's_moment_μB": 0, "highest_filled_orbital": {"eV": -0.31, "percent_on_the_guest": 1}, "lowest_empty_orbital": {"eV": 5.59, "percent_on_the_guest": 63}}, "-1": {"is_settled": false, "nearest_atoms_Å": {"N": [1.93, 1.94, 1.94, 1.98]}, "guest_off_its_site_Å": 0.15, "largest_move_of_a_host_atom_Å": 0.26, "the_cell's_moment_μB": 1, "moment_on_the_guest_μB": 0.84, "highest_filled_orbital": {"eV": 1.95, "percent_on_the_guest": 71}, "lowest_empty_orbital": {"eV": 6.89, "percent_on_the_guest": 49}}, "-2": {"is_settled": false, "nearest_atoms_Å": {"N": [1.98, 2.02, 2.02, 2.12]}, "guest_off_its_site_Å": 0.29, "largest_move_of_a_host_atom_Å": 0.35, "the_cell's_moment_μB": 2, "moment_on_the_guest_μB": 1.52, "highest_filled_orbital": {"eV": 3.76, "percent_on_the_guest": 71}, "lowest_empty_orbital": {"eV": 7.24, "percent_on_the_guest": 2}}, "-4": {"is_settled": false, "nearest_atoms_Å": {"N": [1.75, 2.05, 2.05, 2.31]}, "guest_off_its_site_Å": 0.67, "largest_move_of_a_host_atom_Å": 1.95, "the_cell's_moment_μB": 0, "highest_filled_orbital": {"eV": 2.21, "percent_on_the_guest": 25}, "lowest_empty_orbital": {"eV": 6.5, "percent_on_the_guest": 40}}}}}, "structure": {"host": {"relaxed_in": "r²SCAN", "relaxed_by": "our DFT code", "cell": {"a": 7.606, "c": 2.906}, "sites": [["Si", "6h", 0.1754, 0.406, 0.25], ["N", "2c", "1/3", "2/3", 0.25], ["N", "6h", 0.3303, 0.2991, 0.25]], "starting_structure": "a measured one from the Crystallography Open Database"}, "defect_in_r²SCAN": {"supercell_vectors_Å": [[3.803, -6.587, 5.812], [-7.606, 0.0, 5.812], [-3.803, -6.587, -5.812]], "the_16_nearest_atoms_from_the_guest_by_charge_Å": {"+1, not settled": [["N", 0.33, 1.85, 0.0], ["N", -0.8, -0.54, 1.61], ["N", -0.8, -0.54, -1.61], ["N", 1.75, -0.73, 0.01], ["Si", 0.09, 0.0, -2.96], ["N", -2.44, 1.68, 0.0], ["Si", 0.06, 0.0, 2.96], ["Si", -1.1, 2.79, 0.0], ["Si", -2.17, -1.55, -1.49], ["Si", -2.18, -1.55, 1.49], ["Si", 1.92, 2.43, -0.01], ["Si", 2.5, -1.18, 1.48], ["Si", 2.53, -1.16, -1.46], ["N", -2.1, -2.46, 0.0], ["N", 0.28, 1.71, 2.91], ["N", 0.31, 1.71, -2.91]], "0": [["N", -0.82, -0.54, 1.61], ["N", 0.31, 1.86, 0.0], ["N", -0.82, -0.53, -1.62], ["N", 1.74, -0.74, -0.01], ["Si", 0.07, -0.01, 2.96], ["Si", 0.07, 0.01, -2.96], ["N", -2.46, 1.7, 0.0], ["Si", -1.11, 2.81, 0.0], ["Si", -2.19, -1.55, 1.48], ["Si", -2.19, -1.55, -1.5], ["Si", 1.92, 2.44, -0.01], ["Si", 2.52, -1.16, 1.47], ["Si", 2.52, -1.16, -1.48], ["N", -2.1, -2.46, -0.01], ["N", 0.28, 1.71, 2.91], ["N", 0.29, 1.72, -2.92]], "-1": [["N", -0.72, -0.56, 1.71], ["N", -0.72, -0.54, -1.71], ["N", 0.42, 1.9, 0.0], ["N", 1.85, -0.77, 0.0], ["N", -2.32, 1.68, 0.0], ["Si", -2.05, -1.55, 1.49], ["Si", -2.04, -1.55, -1.5], ["Si", -0.98, 2.81, 0.0], ["Si", 0.2, -0.01, -2.98], ["Si", 0.2, -0.03, 2.99], ["Si", 2.01, 2.42, -0.01], ["N", -1.98, -2.47, -0.01], ["Si", 2.62, -1.17, 1.44], ["Si", 2.62, -1.17, -1.45], ["N", 0.39, 1.69, 2.94], ["N", 0.42, 1.71, -2.93]], "-2, not settled": [["N", -0.51, -0.51, -1.77], ["N", -0.5, -0.54, 1.77], ["N", 0.55, 1.9, 0.0], ["N", 1.93, -0.74, -0.01], ["Si", -1.83, -1.43, -1.31], ["Si", -1.83, -1.44, 1.3], ["N", -2.18, 1.71, 0.0], ["Si", -0.83, 2.83, 0.01], ["Si", 0.39, 0.03, -3.02], ["Si", 0.38, 0.01, 3.03], ["N", -1.92, -2.59, -0.01], ["Si", 2.14, 2.43, 0.01], ["Si", 2.73, -1.13, 1.44], ["Si", 2.74, -1.13, -1.45], ["N", 0.55, 1.73, 2.97], ["N", 0.57, 1.76, -2.96]], "-4": [["N", 0.22, -1.77, 0.0], ["N", -1.21, 0.12, 1.64], ["N", -1.21, 0.13, -1.64], ["N", 0.0, 2.29, 0.02], ["Si", 2.03, -0.43, 1.48], ["Si", 2.03, -0.43, -1.49], ["Si", -0.3, 0.58, 2.95], ["Si", -0.3, 0.61, -2.95], ["Si", -2.51, -0.91, -1.49], ["Si", -2.52, -0.91, 1.48], ["Si", 1.6, -2.72, 0.0], ["N", -2.58, -1.85, -0.01], ["N", 1.28, -0.08, -3.06], ["Si", 1.5, 2.97, 0.0], ["N", 1.29, -0.09, 3.07], ["Si", -1.37, 3.25, -0.01]]}}}, "notes": {"on all the methods": ["Charges from +2 to −4 were calculated, in a supercell of 84 atoms whose images lie 9.6 Å apart. There, at one mean-value k-point, away from Γ, VASP relaxed 87 defect structures with PBEsol, and then, with r²SCAN, the best at each charge that the defect held. A relaxation stops, often at its first step in the second functional, once it is predicted to gain under 4 meV more in the first or 8 meV in the second (16 after its first step), and that gain is counted. One that runs out of steps may have up to 50 meV left. The size correction (after Kumagai and Oba) uses a static permittivity of 7.7 to 7.8 by axis. Of the structures in PBEsol, 44 began from random distortions, at charges of 0, −1, −2, −3 and −4. Where PBEsol left other forms near the best there, the lowest few were relaxed in r²SCAN too. Last, four in PBEsol began from the best structure of a nearby charge. That stage found no clearly lower state that is counted. After all that, one more structure was supplied, since other runs of ours suggested a lower state or a further stable charge. At −4 there was one from a separate search of ours for the same defect, in r²SCAN and HSE06, whose moves of the atoms were copied from a wider supercell. That one was relaxed in r²SCAN in the first supercell and, if it was sound there, in the larger one, which decides. That lowered r²SCAN's own state by 0.47 eV at −4. No such find was supplied at other charges, whose changes in the larger supercell stay as they were.", "An electron that might trap itself beside it wasn't sought.", "Only the nearest neighbours are listed, so longer bonds may be left out.", "Every value leaves out spin–orbit coupling, which in r²SCAN hardly changes the host's gap.", "The host was relaxed with its symmetry kept. On a coarser k-mesh that both codes took, VASP's gap with the supercell's PAW files differs from our DFT code's in HSE06 by −0.003 eV (−0.1%), and in DD-RSH-CAM by +0.005 eV (+0.1%).", "DD-RSH-CAM's share of exact exchange comes from the electronic permittivity in r²SCAN, and wasn't made self-consistent. Fitted to the screening in the random-phase approximation on r²SCAN's bands, its inverse range is 1.46 Å⁻¹.", "The search can still miss a lower structure. In 91 settled defects of a random sample, twelve further random starting structures at each charge that they held lowered the least energy at some Fermi level by over 0.1 eV in 11, in r²SCAN's first supercell. The median of those falls was 0.4 eV (17% of the gap), and the largest 1.9 eV. Counting unstable charges too, 27 of 424 states fell by over 0.1 eV. This record's values include no such further random structures.", "To scale any error here, 0.1 eV is 1.7% of this crystal's gap in HSE06. The tests and other runs of ours that the methods' notes cite mostly used earlier builds of the programs."], "on r²SCAN": ["Aligned by the mean electrostatic potential, HSE06's valence-band top lies 0.69 eV below r²SCAN's, and its conduction-band bottom 0.10 eV above r²SCAN's, whose gap is 4.98 eV with the supercell's settings. Unless it is said below, a deep level stays put while those edges move, so its depth changes by that edge's shift.", "With r²SCAN, VASP also relaxed the states that are stable or nearly so in a larger supercell, of 168 atoms whose images lie 13.2 Å apart, and corrected them likewise. That changed their energies by −0.02 eV at +1 with the hole trapped, −0.02 eV at 0, −0.03 eV at −1, −0.01 eV at −2, 0.00 eV at −3 and +0.47 eV at −4. The results include those changes, while the structures and the relaxation that follows a capture are the first cell's. Any other charge takes the change of the nearest one that was repeated without a trapped carrier. Counting from the valence-band top, the first cell alone gave (+1/0) at 0.18 eV; (0/−1) at 3.92 eV; (−1/−2) at 5.42 eV; (−2/−4) at 5.48 eV. Not all of that is settled. A still larger cell might move (−2/−4) by up to as much again, either way.", "The level (−2/−4) takes more than one electron at once (negative U), and there the charge −3 lies 0.30 eV higher.", "At a charge of 0, it has 4 N at 1.89 Å, where Si had 4 N at 1.73 Å. At a charge of −1, with one unpaired electron and 90% of the atoms' spin on one Ti, it has 4 N at 1.93 to 2.00 Å, where Si had 4 N at 1.73 Å. At a charge of −2, it has 4 N at 1.91 to 2.06 Å, where Si had 4 N at 1.73 Å, and lies 0.3 Å off the site. At a charge of −4, it has 3 N at 1.78 to 2.05 Å, where Si had 4 N at 1.73 Å (of which 1 N is now 2.29 Å away), and lies 0.7 Å off the site, and one N atom has moved 2.0 Å off its site. At a charge of +1 the defect has the localised hole. It is shared by two N, which close from 2.89 to 2.72 Å and hold 45% and 28% of its orbital.", "At a charge of −1 the defect can capture a hole from the valence-band top, which frees 3.90 eV. The atoms then move, by 1.1 amu^½ Å in mass-weighted distance, and give 0.76 eV to phonons, so the emission peaks at 3.15 eV. Of that relaxation, 0.24 eV is the correction for the cell's size, mostly for the ions' polarisation beyond it. The motion and its forces are only those within the cell. By the forces that set off that motion, the phonons' mean energy is 103 meV, and so the Huang–Rhys factor is 7.4. That makes the band 0.66 eV wide at half its height in the cold, and 0.67 eV at 300 K. The two states' parabolas cross 3.3 eV up, which is the classical barrier to capture without light. Any error in HSE06's gap passes into these energies. Stiff modes rule the phonons' mean energy, so the Huang–Rhys factor is a lower bound. This isn't the light of a transition within Ti's own d or f shells, which wasn't calculated. The hole is taken from its band's edge, though by this method it first traps itself in this crystal, by 0.16 eV, which would lower the zero-phonon line by as much. In our tests of an earlier version of this method in GaN, emission peaks were 0.15 to 0.9 eV too low, or 4 to 26% of its gap.", "Where Ti has a partly filled d or f shell, its levels are less sure, since r²SCAN misplaces such a shell. The spin isn't settled, since in the first supercell, with two unpaired electrons the charge of −2 lies only about 0.03 eV higher than with none. That near the conduction-band bottom, and at so high a charge, (−2/−4) may not lie in the gap at all, given the error of the correction for the cell's size.", "A hole traps itself beside it by 0.18 eV, and in the perfect crystal by 0.16 eV, so the defect hardly binds it, and the energy and levels at a charge of +1 aren't counted.", "These numbers aren't settled, and are only for information. With the Fermi level at the valence-band top, the formation energy came out at 4.37 eV at a charge of +2 and 1.19 eV at +1. A localised carrier's energy is from an orbital of the distorted cell without it, and moves with its band edge from r²SCAN to HSE06. Counted from the valence-band top, the runs put the level (+1/0) at 0.18 eV.", "N₂ is taken as no richer than at 1000 K and 1 bar, and all else is at 0 K. With the Fermi level less than 0.49 eV below the conduction-band bottom its energy is below zero, so it would form until it had pushed the Fermi level back.", "The size correction reaches 3.3 eV in the first supercell, so the energy at a charge of −3 and −4 is less sure. The level (−2/−4) lies inside r²SCAN's own conduction band, and would leave the gap if it moved with that edge to HSE06's. By this method, the last electron at a charge of −2 and −4 is bound hardly more deeply, if at all, than one that traps itself in the perfect crystal, which gains perhaps 0.28 eV with its self-interaction avoided. So it may belong or pass to the host, and those charges may not be stable. HSE06 often makes so wide a gap too narrow, by a few tenths of an eV or, in the widest, by over 2 eV, so levels may lie further from one edge or both than is given, and one just inside the true gap may be missed. The edges' error also passes into the formation energies of charged states, and of those with a shallow or localised carrier.", "The chemical potentials rest on energies at 0 K in r²SCAN, by our DFT code, of the elements, the host and any competing phases, each relaxed within its symmetry and searched for lower magnetic states in small cells. Those phases were picked from lists of known and predicted crystals by earlier calculations and learned potentials' estimates, so one may have been missed. Unmeasured cells that seem to be only the host with a little of the guest weren't counted."], "on HSE06": ["Our DFT code then relaxed the perfect cell and ten of the defect's structures in HSE06, on the same lattice. The perfect cell's atoms hardly moved. The valence-band top and the gap of 5.77 eV are HSE06's by our DFT code for the crystal's own cell, whose atoms were relaxed likewise, but on a k-mesh and with its symmetry kept. That hardly changed the gap.", "The study in r²SCAN has these doubts. A hole traps itself beside it by 0.18 eV, and in the perfect crystal by 0.16 eV, so the defect hardly binds it, and the energy and levels at a charge of +1 aren't counted. The hybrid started only from what was supplied, and from that study's structures, so a level beside a charge of +1 isn't settled here either.", "At each structure's end our DFT code searched for a lower electronic state, with the net spin free. The atoms were held in that search, so it can miss a state that is lower only once they have moved. For the states that count it found none more than 0.03 eV lower.", "Last, this hybrid relaxed the defect straight from each supplied structure. At −4 that gave the state that counts, whose gain on relaxing is from there.", "With r²SCAN, VASP also relaxed the states that are stable or nearly so in a larger supercell, of 168 atoms whose images lie 13.2 Å apart, and corrected them likewise. That changed their energies by −0.02 eV at +1, −0.02 eV at 0, −0.03 eV at −1, −0.01 eV at −2, 0.00 eV at −3 and +0.47 eV at −4. HSE06 wasn't run in that cell, and its energies at those charges are given the same changes. A still larger cell might move a level by up to as much again, either way. Any other charge takes the change of the nearest one that was repeated without a trapped carrier. Where its own hole is spread and not trapped, that state takes the change of the one without it.", "As the Fermi level rises through the gap, the defect's charge goes from 0 to −1, then −2. (0/−1) lies 3.58 eV above the valence-band top and 2.18 eV below the conduction-band bottom. (−1/−2) lies 5.41 eV above the valence-band top and 0.36 eV below the conduction-band bottom. No positive state was found to be stable in the gap (though the crossing (+1/0) lies only 0.10 eV inside the valence band).", "Counting from the valence-band top, the study from r²SCAN's energies, in the same gap, has (+1/0) at 0.18 eV; (0/−1) at 3.90 eV; (−1/−2) at 5.44 eV; (−2/−4) at 5.73 eV. That study's energy at a charge of +1 isn't plain r²SCAN's, whose self-interaction tends to spread a carrier. The trapped hole's energy is taken from its orbital, as calculated in the same structure without that carrier. Not all of that study's levels are settled.", "At a charge of 0, it has 4 N at 1.87 Å, where Si had 4 N at 1.73 Å. At a charge of −1, with one unpaired electron and 81% of the atoms' spin on one Ti, it has 4 N at 1.93 to 1.99 Å, where Si had 4 N at 1.73 Å. At a charge of −2, with two unpaired electrons and 70% of the atoms' spin on one Ti, it has 4 N at 1.95 to 2.12 Å, where Si had 4 N at 1.73 Å, and lies 0.3 Å off the site.", "At a charge of −4 it can rearrange, but the best such structure that was found misses being stable by 0.01 eV where it comes nearest: it has 3 N at 1.76 to 2.04 Å, where Si had 4 N at 1.73 Å (of which 1 N is now 2.30 Å away), and lies 0.7 Å off the site, and one N atom has moved 2.0 Å off its site.", "The defect's own relaxation in HSE06 gained 0.05 eV at +2, 0.01 eV at +1, 0.02 eV at 0, 0.02 eV at −1, 0.02 eV at −2, 0.02 eV at −3 and 0.24 eV at −4.", "At a charge of −1 the defect can capture a hole from the valence-band top, which frees 3.58 eV. The atoms then move, by 1.0 amu^½ Å in mass-weighted distance, and give 0.76 eV to phonons, so the emission peaks at 2.83 eV. Of that relaxation, 0.24 eV is the correction for the cell's size, mostly for the ions' polarisation beyond it. The motion and its forces are only those within the cell. By the forces that set off that motion, the phonons' mean energy is 108 meV, and so the Huang–Rhys factor is 7.0. That makes the band 0.67 eV wide at half its height in the cold, and 0.68 eV at 300 K. The two states' parabolas cross 2.6 eV up, which is the classical barrier to capture without light. Any error in HSE06's gap passes into these energies. Stiff modes rule the phonons' mean energy, so the Huang–Rhys factor is a lower bound. This isn't the light of a transition within Ti's own d or f shells, which wasn't calculated. This hybrid's light, as it's calculated here, wasn't checked against measurement.", "Where Ti has a partly filled d or f shell, its levels are less sure, since its starting structures and spins come mostly from semilocal functionals, and a hybrid too can misplace such a shell.", "In the study in r²SCAN, the last electron at a charge of −2 is bound hardly more deeply, if at all, than one that traps itself in the perfect crystal, which gains perhaps 0.28 eV with its self-interaction avoided. So it may belong or pass to the host, and that charge may not be stable. HSE06 often makes so wide a gap too narrow, by a few tenths of an eV or, in the widest, by over 2 eV, so levels may lie further from one edge or both than is given, and one just inside the true gap may be missed."], "on DD-RSH-CAM": ["Our DFT code then relaxed the perfect cell and ten of the defect's structures in DD-RSH-CAM, on the same lattice. The perfect cell's atoms moved by up to 0.01 Å, which gained 0.00 eV, and the defect's structures were given the same moves beforehand. The valence-band top and the gap of 6.87 eV are DD-RSH-CAM's by our DFT code for the crystal's own cell, whose atoms were relaxed likewise, but on a k-mesh and with its symmetry kept. That hardly changed the gap. DD-RSH-CAM's share of exact exchange falls from 100% at short range to 25% at long range, which is the inverse of the crystal's electronic permittivity, and is half way between at 0.3 Å.", "The study in r²SCAN has these doubts. A hole traps itself beside it by 0.18 eV, and in the perfect crystal by 0.16 eV, so the defect hardly binds it, and the energy and levels at a charge of +1 aren't counted. The hybrid started only from what was supplied, and from that study's structures, so a level beside a charge of +1 isn't settled here either.", "At each structure's end our DFT code searched for a lower electronic state, with the net spin free. The atoms were held in that search, so it can miss a state that is lower only once they have moved. For the states that count it found none more than 0.03 eV lower.", "Last, this hybrid relaxed the defect straight from each supplied structure. At −4 that gave the state that counts, whose gain on relaxing is from there.", "With r²SCAN, VASP also relaxed the states that are stable or nearly so in a larger supercell, of 168 atoms whose images lie 13.2 Å apart, and corrected them likewise. That changed their energies by −0.02 eV at +1, −0.02 eV at 0, −0.03 eV at −1, −0.01 eV at −2, 0.00 eV at −3 and +0.47 eV at −4. DD-RSH-CAM wasn't run in that cell, and its energies at those charges are given the same changes. A still larger cell might move a level by up to as much again, either way. Any other charge takes the change of the nearest one that was repeated without a trapped carrier. Where its own hole is spread and not trapped, that state takes the change of the one without it.", "As the Fermi level rises through the gap, the defect's charge seems to go from +1 to 0, then −1, then −2, then −4. (+1/0) isn't settled, and came out 0.56 eV above the valence-band top and 6.31 eV below the conduction-band bottom. (0/−1) lies 3.98 eV above the valence-band top and 2.90 eV below the conduction-band bottom. (−1/−2) lies 6.11 eV above the valence-band top and 0.76 eV below the conduction-band bottom. (−2/−4) lies 6.71 eV above the valence-band top and 0.16 eV below the conduction-band bottom. It takes more than one electron at once, but there the charge −3 lies 0.07 eV higher, so near that a negative U isn't shown.", "Counting from the valence-band top, the study from r²SCAN's energies, in HSE06's gap of 5.8 eV, has (+1/0) at 0.18 eV; (0/−1) at 3.90 eV; (−1/−2) at 5.44 eV; (−2/−4) at 5.73 eV. That puts (+1/0) 5.58 eV, (0/−1) 1.86 eV, (−1/−2) 0.33 eV and (−2/−4) 0.04 eV below HSE06's conduction-band bottom. That study's energy at a charge of +1 isn't plain r²SCAN's, whose self-interaction tends to spread a carrier. The trapped hole's energy is taken from its orbital, as calculated in the same structure without that carrier. Not all of that study's levels are settled.", "At a charge of 0, it has 4 N at 1.87 Å, where Si had 4 N at 1.73 Å. At a charge of +1, with one unpaired electron and 60% of the atoms' spin on one N, it has 4 N at 1.87 Å, where Si had 4 N at 1.73 Å. At a charge of −1, with one unpaired electron and 84% of the atoms' spin on one Ti, it has 4 N at 1.93 to 1.98 Å, where Si had 4 N at 1.73 Å. At a charge of −2, with two unpaired electrons and 76% of the atoms' spin on one Ti, it has 4 N at 1.98 to 2.12 Å, where Si had 4 N at 1.73 Å, and lies 0.3 Å off the site. At a charge of −4, it has 3 N at 1.75 to 2.05 Å, where Si had 4 N at 1.73 Å (of which 1 N is now 2.31 Å away), and lies 0.7 Å off the site, and one N atom has moved 2.0 Å off its site.", "The defect's own relaxation in DD-RSH-CAM gained 0.09 eV at +2, 0.06 eV at +1, 0.02 eV at 0, 0.04 eV at −1, 0.07 eV at −2, 0.05 eV at −3 and 0.28 eV at −4.", "At a charge of −1 the defect can capture a hole from the valence-band top, which frees 3.98 eV. The atoms then move, by 0.9 amu^½ Å in mass-weighted distance, and give 0.84 eV to phonons, so the emission peaks at 3.14 eV. Of that relaxation, 0.24 eV is the correction for the cell's size, mostly for the ions' polarisation beyond it. The motion and its forces are only those within the cell. By the forces that set off that motion, the phonons' mean energy is 110 meV, and so the Huang–Rhys factor is 7.6. That makes the band 0.72 eV wide at half its height in the cold, and 0.73 eV at 300 K. The two states' parabolas cross 2.9 eV up, which is the classical barrier to capture without light. Any error in DD-RSH-CAM's gap passes into these energies. Stiff modes rule the phonons' mean energy, so the Huang–Rhys factor is a lower bound. This isn't the light of a transition within Ti's own d or f shells, which wasn't calculated. This hybrid's light, as it's calculated here, wasn't checked against measurement.", "Where Ti has a partly filled d or f shell, its levels are less sure, since its starting structures and spins come mostly from semilocal functionals, and a hybrid too can misplace such a shell. That near the conduction-band bottom, and at so high a charge, (−2/−4) may not lie in the gap at all, given the error of the correction for the cell's size.", "In the study in r²SCAN, the last electron at a charge of −2 and −4 is bound hardly more deeply, if at all, than one that traps itself in the perfect crystal, which gains perhaps 0.28 eV with its self-interaction avoided. So it may belong or pass to the host, and those charges may not be stable.", "The search can miss holes that are trapped on separate anions, and the hybrid was given a further start for them only where its notes say so, on one choice of atoms. So a state with several holes may lie lower than any here, by some tenths of an eV or more, which would move or add levels on the valence band's side."]}, "run_times": ["HSE06 single point, with a search for lower states, in our DFT code (84 atoms): 217 s on 8 vCPUs (AMD EPYC).", "HSE06 relaxation, with a search for lower states, in our DFT code (84 atoms): 79 s on 8 vCPUs (AMD EPYC).", "HSE06 band edges of the host in our DFT code (14 atoms): 9 s on 16 vCPUs (AMD EPYC).", "HSE06 relaxation of the host's own cell in our DFT code (14 atoms): 15 s on 8 vCPUs (AMD EPYC).", "HSE06 band edges of the host in our DFT code (14 atoms): 36 s on 8 vCPUs (Intel Xeon).", "HSE06 relaxation, with a search for lower states, in our DFT code, 3 runs (84 atoms): 14 to 16 s each on one H100.", "HSE06 relaxation, with a search for lower states, in our DFT code, 7 runs (84 atoms): 19 to 31 s each on one H200.", "DD-RSH-CAM single point, with a search for lower states, in our DFT code (84 atoms): 264 s on 8 vCPUs (AMD EPYC).", "DD-RSH-CAM relaxation, with a search for lower states, in our DFT code (84 atoms): 142 s on 8 vCPUs (AMD EPYC).", "DD-RSH-CAM band edges of the host in our DFT code (14 atoms): 12 s on 16 vCPUs (AMD EPYC).", "DD-RSH-CAM relaxation of the host's own cell in our DFT code (14 atoms): 55 s on 8 vCPUs (Intel Xeon).", "DD-RSH-CAM band edges of the host in our DFT code (14 atoms): 49 s on 8 vCPUs (Intel Xeon).", "DD-RSH-CAM relaxation, with a search for lower states, in our DFT code, 5 runs (84 atoms): 29 to 58 s each on one H200.", "DD-RSH-CAM relaxation, with a search for lower states, in our DFT code, 5 runs (84 atoms): 25 to 44 s each on one H100.", "HSE06 single point, with a search for lower states, in our DFT code (84 atoms): 16 s on one H200.", "DD-RSH-CAM single point, with a search for lower states, in our DFT code (84 atoms): 13 s on one H100.", "HSE06 single point of a reference in our DFT code, 2 runs (2 atoms): 13 to 49 s each on 8 vCPUs (AMD EPYC, Intel Xeon).", "r²SCAN single point, with a search for lower states, in our DFT code, 6 runs (84 atoms): 31 to 105 s each on 8 vCPUs (AMD EPYC, AMD EPYC 9755, Intel Xeon).", "r²SCAN single point of a reference in our DFT code, 2 runs (2 atoms): 3 to 10 s each on 8 vCPUs (AMD EPYC).", "G₀W₀ of the host in our DFT code (14 atoms): 8 s on 16 vCPUs (AMD EPYC).", "G₀W₀ of a doped supercell in our DFT code, 3 runs (84 atoms): 37 to 75 s each on 16 vCPUs (AMD EPYC, AMD EPYC 9755)."]}